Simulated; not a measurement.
{"formula": "Nb3MoCo2", "space_group": "Fmm2", "property": "optical response and colour of a metal", "method": {"name": "r²SCAN", "program": "dft", "known_error": "In our tests on 21 metals, its reflectance near 633 nm missed the measured one by 4 percentage points in the median, but by 19 to 28 in copper, TiN and AuAl₂, and in an earlier test by 38 in VN."}, "notes": ["The spectrum is that of independent particles, without local fields or spin–orbit coupling. The free electrons' damping isn't calculated, but taken as 0.1 eV. The transitions between bands are smeared by 0.1 eV, and their lifetimes, which would smooth peaks and dips, are left out.", "A reflectance is a flat surface's at normal incidence, and the colour is that of its mirror reflection in daylight. They and ε are means over polarisations. The film is free-standing and has that mean ε, and the sunlight is AM1.5G. The sphere is far smaller than the wavelength, and a value for a range is a mean over photon energy.", "The lowest plasmon is taken as the first energy at which ε₁ rises through zero with an ε₂ under 2, or under 5 if that zero is sharp. The strongest peak of energy loss can lie far higher. Over 8 eV ε₁ often grazes zero, so the plasmon can be many eV wide, and another zero could have counted. Its energy hasn't been tested against measurement.", "The remaining notes are on the crystal's structure and ground state.", "r²SCAN puts the magnetic metals Cr, Fe and Co too low in energy beside many of their compounds, so one that has been made can seem unstable, most of all where that element is among its competing phases."], "structure": {"cell": {"a": 4.931, "b": 8.579, "c": 8.501}, "sites": [["Nb", "4a", 0, 0, 0], ["Nb", "8c", 0, 0.1601, 0.3422], ["Mo", "4a", 0, 0, 0.6833], ["Co", "8b", 0.25, 0.25, 0.0929]], "relaxed_in": "r²SCAN", "starting_structure": "a calculated one, made by putting other elements into a structure from the Materials Project or the Crystallography Open Database and relaxing it with the learned potential PET-OMat"}, "values": {"unscreened_plasma_energy_of_free_electrons_eV": 3.35, "least_unscreened_plasma_energy_over_polarisations_eV": 3.19, "polarisation_of_plasmon_and_onset": "along c", "lowest_plasmon_eV": 10.43, "interband_onset_eV": null, "reflectance_percent": {"450 nm": 59, "550 nm": 61, "633 nm": 65, "650 nm": 65}, "permittivity_at_633_nm": {"ε1": -4.5, "ε2": 36}, "interband_ε2": {"0.5 eV": 118, "0.75 eV": 71, "1 eV": 57, "1.25 eV": 47, "1.5 eV": 44, "2 eV": 34, "3 eV": 23, "5 eV": 12}, "plasmonic_quality_−ε1/ε2_at_633_nm": 0.13, "colour_CIELAB": {"L*": 83, "a*": 2, "b*": 2, "C*": 3}, "sunlight_absorbed_by_an_opaque_piece_percent": 35, "daylight_through_a_10_nm_film_percent": 14, "width_of_hyperbolic_range_eV": 0.0, "absorption_of_a_small_sphere_in_water_um2_per_um3": {"400 to 700 nm": 9.7, "700 to 1350 nm": 3.1}, "mean_interband_ε2_from_800_to_2500_nm": 62}, "ground_state": {"method": "r²SCAN", "program": "dft", "energy_above_hull_meV_per_atom": 85, "magnetic_order": "none"}, "notes_on_the_results": {"notes": ["The free electrons' plasma energy is 3.35 eV (3.3 along a, 3.2 along b and 3.6 along c). The plasmon is given for light polarised along c, where the crystal conducts best. That polarisation's ε₁ first rises through zero at 1.29 eV, but with an ε₂ of 48 that is too damped to count as a plasmon. The lowest zero that is sharp, or has little loss, is the plasmon at 10.43 eV.", "For light polarised along c, the ε₂ of the transitions between bands is already over 1 at 0.3 eV, the lowest energy that is looked at, so no onset is given. A clear window, in which it stays under 1 just above the plasmon, is looked for only where the plasmon lies under 5 eV.", "At 633 nm, depending on the polarisation, it reflects 63% along a, 65% along b and 66% along c, a contrast of 2 points by the unrounded values.", "The absorption of a small sphere of it in water has no strong, clear peak between 0.5 and 5 eV, but rises to 39 μm² per μm³ by 5 eV. The sphere's plasmon needs ε₁ near −3.5 and a small ε₂.", "From 0.83 eV to 1.28 eV, ε₁ is negative for one polarisation and positive for another, and that is the widest of several such stretches. But to count as hyperbolic it has to be larger in size than ε₂ in both, and no such range is 0.05 eV wide. Within that stretch it comes nearest at 1.08 eV, where ε is 8.9 + 55i along a, −6.7 + 53i along b and −2.2 + 56i along c."]}, "run_times": {"this_property": ["r²SCAN single point with independent-particle optics (6 atoms, 9×9×9 k-mesh, 103 bands, k·p interpolation between the k-points): 2.0 min on 4 vCPUs (AMD EPYC)."]}}